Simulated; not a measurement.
{"formula": "CuTiPSe5", "space_group": "P-1", "property": "point defect", "of": {"defect": "Cu vacancy", "site": ["Cu", "2i", 0.0355, 0.3471, 0.3714]}, "method": {"name": "r²SCAN+rVV10 supercell at one k-point, searched from several starting structures in PBEsol, corrected for its size, and set against HSE06's band edges", "program": "VASP 6.6.1, with our DFT code for the band edges and the permittivity, and pydefect 0.10.1 for the correction", "known_error": "This sort of defect wasn't checked systematically, but donors' levels deeper than 0.1 eV were 0.4 eV from measured ones on average, and anion vacancies' 0.6 eV, and localised holes were up to 0.8 eV too deep; formation energies were 0.5 eV off for Schottky and Frenkel pairs, nearly all in halides, and a like calculation of neutral oxygen vacancies was 0.8 eV off."}, "notes": ["The remaining notes are on the crystal's structure and ground state.", "r²SCAN+rVV10 puts Cu's and Ag's filled d levels too high, so such a compound's gap is typically 0.6 to 1.1 eV too narrow, and can close."], "caution": "Some of these results are doubtful; see the notes after them.", "structure": {"cell": {"a": 7.29, "b": 7.202, "c": 15.276, "alpha": 78.32, "beta": 89.96, "gamma": 76.75}, "sites": [["Cu", "2i", 0.0355, 0.3471, 0.3714], ["Cu", "2i", 0.447, 0.732, 0.8628], ["Ti", "2i", 0.2256, 0.4997, 0.4998], ["Ti", "2i", 0.2727, 0.5028, 0.9999], ["P", "2i", 0.0649, 0.2148, 0.1554], ["P", "2i", 0.4636, 0.6578, 0.6478], ["Se", "2i", 0.0088, 0.4596, 0.8848], ["Se", "2i", 0.0616, 0.2289, 0.529], ["Se", "2i", 0.0925, 0.0806, 0.2943], ["Se", "2i", 0.1534, 0.8667, 0.9257], ["Se", "2i", 0.2516, 0.5549, 0.3283], ["Se", "2i", 0.275, 0.4438, 0.6717], ["Se", "2i", 0.3191, 0.1395, 0.0716], ["Se", "2i", 0.4122, 0.8996, 0.7113], ["Se", "2i", 0.4393, 0.7597, 0.4997], ["Se", "2i", 0.4754, 0.612, 0.1003]], "relaxed_in": "r²SCAN+rVV10", "starting_structure": "a guess, made by putting other elements into another crystal's structure, and relaxing or resizing it with learned potentials"}, "values": {"host_band_gap_eV": 0.93, "stable_charges": [0, -1], "further_charges_may_be_stable": true, "transition_levels": [{"charges": "0/-1", "above_valence_band_eV": 0.31, "below_conduction_band_eV": 0.62}], "formation_energy_with_fermi_level_at_valence_band_top_eV": {"0": 0.56, "-1": 0.87}, "formation_energy_with_fermi_level_in_mid_gap_eV": 0.41, "growth_for_these_energies": {"favours_the_defect": "most", "chemical_potentials_from_elements_at_0_K_eV": {"Cu": -0.57}, "in_equilibrium_with": ["elemental Se", "solid TiSe₂ from the Materials Project", "solid TiP₂Se₆ (structure by analogy)"]}, "opposite_growth": {"chemical_potentials_from_elements_at_0_K_eV": {"Cu": -0.28}, "in_equilibrium_with": ["solid TiSe₂ from the Materials Project", "solid CuP₂Se from OQMD", "solid Cu₃PSe₄ from the Materials Project"], "adds_to_formation_energy_eV": 0.29}, "unpaired_electrons": {"0": 1, "-1": 0}}, "ground_state": {"method": "r²SCAN+rVV10", "program": "our DFT code", "energy_above_hull_meV_per_atom": 0, "magnetic_order": "none"}, "notes_on_the_results": {"notes": ["Charges from +1 to −1 were calculated, in a supercell of 96 atoms whose images lie 11.4 Å apart. There, at one mean-value k-point, away from Γ, VASP relaxed six defect structures with PBEsol, and then, with r²SCAN+rVV10, the best at each charge that the defect held. A relaxation stops, often at its first step in the second functional, once it is predicted to gain under 4 meV more in the first or 8 meV in the second, and that gain is counted. One that runs out of steps may have up to 50 meV left. The size correction (after Kumagai and Oba) uses a static permittivity of 6.7 to 19.0 by axis, from our DFT code's perturbation theory with r²SCAN. That functional gives this crystal a direct gap of only 0.40 eV, so the permittivity is a rough one, from a coarse k-mesh that avoids the points of high symmetry. Of two sites it is on the one that is lowest at a charge of −1, by 0.02 eV in PBEsol. Its other charges were started only there, and on another site its levels may differ.", "Aligned by the mean electrostatic potential, HSE06's valence-band top lies 0.24 eV below r²SCAN+rVV10's, and its conduction-band bottom 0.32 eV above r²SCAN+rVV10's, whose gap is 0.37 eV with the supercell's settings. Unless it is said below, a deep level stays put while those edges move, so its depth changes by that edge's shift.", "At the level (0/−1) the hole is localised on a pair of Se that were 3.66 Å apart. Its energy is taken from the orbital that it empties, in the distorted cell with that orbital filled, since r²SCAN would spread it out, and moves with the valence-band top from r²SCAN to HSE06. In our tests holes that spread this far over their neighbours came out 0.2 to 0.3 eV too deep in a cell of the usual size. So this acceptor may really be shallow. It isn't known whether the defect can turn positive, since no starting structure put a second hole into the first one's distortion.", "At a charge of −1, its 4 nearest Se (at first 2.38 to 2.42 Å away) move by under 0.05 Å on average. At a charge of 0 the defect has the localised hole. It is shared by two Se, which close from 3.66 to 3.48 Å and hold 26% and 18% of its orbital.", "The following capture's numbers are only for information, and aren't settled, since the carrier is loosely trapped, and in GaN such a one's emission came out 0.8 eV too low. At a charge of 0 the defect can capture an electron from the conduction-band bottom, which frees 0.62 eV. The atoms then move, by 2.9 amu^½ Å in mass-weighted distance, and give 0.18 eV to phonons, so the emission peaks at 0.45 eV. Of that relaxation, 0.04 eV is the correction for the cell's size, mostly for the ions' polarisation beyond it. The motion and its forces are only those within the cell. By the forces that set off that motion, the phonons' mean energy is 40 meV, and so the Huang–Rhys factor is 4.4. That makes the band 0.20 eV wide at half its height in the cold, and 0.25 eV at 300 K. The two states' parabolas cross 0.28 eV up, which is the classical barrier to capture without light. Any error in HSE06's gap passes into these energies.", "Not every starting structure settled in the search for a distortion that traps a hole at a charge of −1, so a lower state at a charge of 0 may have been missed.", "With the Fermi level less than 0.06 eV below the conduction-band bottom its energy is below zero, so it would form until it had pushed the Fermi level back."]}, "run_times": {"this_property": ["Our DFT code, r²SCAN single point, 2 runs (32 atoms): 12 s (16 k-points) and 31 s (60 k-points) on 16 vCPUs (AMD EPYC).", "Our DFT code, r²SCAN single point with band energies, 3 runs (32 atoms): from 21 s (24 k-points, bands at 4 k-points) to 87 s (36 k-points, bands at 134 k-points) on 16 vCPUs, summing to 2.4 min.", "Our DFT code, HSE06 single point with band energies (32 atoms, 12 k-points, bands at 2 k-points): 5.8 min on 32 vCPUs (Intel Xeon).", "Our DFT code, HSE06 single point (32 atoms, 12 k-points): 4.2 min on 32 vCPUs (Intel Xeon).", "Our DFT code, r²SCAN DFPT permittivity and Born charges with their ground state (32 atoms, 12 k-points): 32 min on 16 vCPUs (AMD EPYC).", "Our DFT code, r²SCAN DFPT Γ-point phonons with their ground state (32 atoms, 12 k-points): 2.6 min on 16 vCPUs (AMD EPYC).", "pydefect, finite-size charge corrections, 11 runs: 2 to 4 s each on 4 vCPUs, summing to 31 s.", "Its runs, timed or not, include those on the perfect crystal, and any on an element, but not those behind its hull of competing phases."]}}